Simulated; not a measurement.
{"formula": "C6H13ClN2", "space_group": "Cmc2_1", "property": "Bader charges", "method": {"name": "r²SCAN+rVV10, with Bader's analysis of the density", "program": "our DFT code", "known_error": "In our tests on over 100 crystals, our DFT code's and VASP's mean charges of an element differed by 0.01 e in the median, and by about 0.3 e at most, in perchlorates, where our DFT code's match a calculation with all the electrons."}, "notes": ["Sites are numbered by element in the order of the structure's list, and are given only where an element's atoms differ by 0.05 e or more.", "A Bader charge is not an oxidation state: in a salt it's usually smaller, and in an alloy it also counts how the atoms share the space.", "Our own script averages the atoms' charges, and gives any maximum of the density on a bond between two like atoms of a non-metal or metalloid to those atoms.", "The remaining notes are on the crystal's structure and ground state.", "In a crystal of molecules, the gap in r²SCAN+rVV10 was typically 35 to 45% narrower than by G₀W₀ in our tests."], "values": {"mean_charges_e": {"C": 0.29, "H": 0.09, "N": -1.06, "Cl": -0.77}, "charges_of_unlike_sites_e": {"C1": 0.34, "C2": 0.26, "C3": 0.34, "C4": 0.24, "H1": 0.49, "H2": 0.04, "H3": 0.06, "H4": 0.08, "H5": 0.02, "H6": 0.06, "H7": 0.06, "N1": -1.03, "N2": -1.08}, "mean_basin_volumes_Å3": {"C": 7.8, "H": 5.6, "N": 10.4, "Cl": 33.4}}, "structure": {"cell": {"a": 7.064, "b": 10.1, "c": 9.806}, "sites": [["C", "4a", 0, 0.0377, 0], ["C", "4a", 0, 0.1675, 0.0832], ["C", "8b", 0.1682, 0.1409, 0.8168], ["C", "8b", 0.174, 0.2724, 0.897], ["H", "4a", 0, 0.3716, 0.0341], ["H", "8b", 0.1265, 0.0189, 0.5252], ["H", "8b", 0.1267, 0.1765, 0.1456], ["H", "8b", 0.172, 0.3591, 0.8307], ["H", "8b", 0.1627, 0.1607, 0.7075], ["H", "8b", 0.205, 0.2242, 0.4659], ["H", "8b", 0.2053, 0.4172, 0.3387], ["N", "4a", 0, 0.0634, 0.8527], ["N", "4a", 0, 0.2793, 0.9837], ["Cl", "4a", 0, 0.4392, 0.5964]], "relaxed_in": "r²SCAN+rVV10", "starting_structure": "a measured one from the Crystallography Open Database"}, "ground_state": {"method": "r²SCAN+rVV10", "program": "our DFT code", "energy_above_hull_meV_per_atom": 156, "magnetic_order": "none"}, "notes_on_the_results": {"notes": ["The remaining notes are on the crystal's structure and ground state.", "Its volume ends 8% smaller than in the measured structure from which it began. The calculation leaves out thermal and zero-point expansion."]}, "run_times": {"this_property": ["Our DFT code, r²SCAN+rVV10 single point with Bader charges (44 atoms, 108 k-points): 17 s on 16 vCPUs (AMD EPYC)."]}}